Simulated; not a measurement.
{"formula": "Fe3Sb4O6F6", "space_group": "R3m", "property": "surface energy and band edges", "of": {"face": "(1 0 -1 0)", "terminations": ["Sb, with O (out of Fe2O2) at 0.47 Å, O2F2 at 1.31 Å, FeSb (out of FeSbF2) at 2.14 Å and O2F2 at 2.95 Å beneath it as cut", "2 F (out of FeSbF2), with Fe2O (out of Fe2O2) at 1.73 Å and 2 Sb at 2.35 Å beneath it as cut"]}, "method": {"name": "r²SCAN+U (U = 2.5 eV on Fe) on a slab", "program": "dft"}, "notes": ["Those differ slightly, which adds to the error of any difference between the runs, and can by itself fail a check.", "The cut isn't flat, but goes round some atoms.", "The slab's two sides differ, so its energy and stress are their means, and any pair of numbers is in the order of the terminations.", "In the slab, the orbitals that have a U started from the crystal's own filling. The free atoms were slightly shaken. The outer ions' other fillings weren't searched, and one may lie lower.", "The slab is bare and stoichiometric. A learned potential (PET-OMat) chose its cut and starting positions, from which r²SCAN+U relaxed it, with its middle held.", "The values leave out spin–orbit coupling.", "The remaining notes are on the crystal's structure and ground state.", "In our tests on oxides, the gap in r²SCAN with a U missed measured ones by 0.5 eV on average, and was about as often too wide as too narrow.", "r²SCAN+U can choose the wrong magnetic order, or give one to a crystal that really has none.", "With a U, an order of the d orbitals can distort a crystal far more than it really does."], "caution": "Some of these results are doubtful; see the notes after them.", "values": {"mean_surface_energy_J_per_m2": null, "ionisation_energy_eV": null, "electron_affinity_eV": null}, "structure": {"cell": {"a": 11.791, "c": 7.104}, "sites": [["Fe", "9b", 0.1654, 0.8346, 0], ["Sb", "3a", 0, 0, 0.9845], ["Sb", "9b", 0.1043, 0.8957, 0.5598], ["O", "9b", 0.0813, 0.9187, 0.8322], ["O", "9b", 0.2519, 0.7481, 0.1675], ["F", "18c", 0.001, 0.2546, 0.1714]], "relaxed_in": "r²SCAN+U (U = 2.5 eV on Fe)", "starting_structure": "a calculated one from the Open Quantum Materials Database", "slab": {"atoms": 114, "thickness_A": 10.2, "surface_cell": {"a": 11.79, "b": 14.21, "gamma": 90.0}}}, "ground_state": {"method": "r²SCAN+U", "program": "dft", "energy_above_hull_meV_per_atom": 7, "magnetic_order": "antiferromagnetic"}, "notes_on_the_results": {"notes": ["The slab, or the cell that it's set against, may not have kept the crystal's state of spins and orbitals. So its figures are unreliable, and none is given as a value.", "The cut breaks 4.8 Fe–F (2.08 Å) and 4.8 Fe–O (2.09 to 2.13 Å) bonds per nm², for the two new faces together.", "The remaining notes are on the crystal's structure and ground state.", "The crystal's relaxation began in space group I-43m with 19 atoms in the primitive cell, and didn't keep that symmetry."], "on_the_method": {"known_error": "None applies, since it gives no value."}}, "run_times": {"this_property": ["The learned potential PET-OMat, first guess at the structure, which DFT may not use (38 atoms): 13 s on 4 vCPUs (AMD EPYC).", "The learned potential PET-OMat, screening and relaxations of candidate slabs, 7 runs: from 10 s (at most 96 atoms) to 14 min (at most 200 atoms, 9 faces) on 16 vCPUs, summing to 33 min.", "r²SCAN+U single point, 12 runs (spin-polarised): from 16 s (38 atoms, 3×3×3 k-mesh) to 37 min (190 atoms, 4 k-points, cell with vacuum) on 16 vCPUs, summing to 77 min.", "r²SCAN+U single point (190 atoms, 20 k-points, spin-polarised, cell with vacuum): 77 min on 32 vCPUs (Intel Xeon).", "r²SCAN+U relaxation in a fixed cell, 7 runs (spin-polarised): from 5.2 min (38 atoms, 32 k-points, 18 steps) to 40 min (114 atoms, 4 k-points, cell with vacuum, 11 steps) on 16 vCPUs, summing to 1.9 h.", "r²SCAN+U single point, 2 runs (190 atoms, 4 k-points, spin-polarised, cell with vacuum): 39 min to 5.1 h each on 32 vCPUs.", "r²SCAN+U single point, with its SCF unconverged (190 atoms, 4 k-points, spin-polarised, cell with vacuum): 33 min on 32 vCPUs (AMD EPYC).", "r²SCAN+U single point, out of memory, 2 runs (190 atoms, spin-polarised, cell with vacuum): 16 s (20 k-points) and 34 s (4 k-points) on 32 vCPUs (Intel Xeon).", "r²SCAN+U single point with band energies (38 atoms, 3×3×3 k-mesh, bands at 1 k-point, spin-polarised): 16 s on 16 vCPUs (Intel Xeon).", "HSE06 single point (38 atoms, 3×3×3 k-mesh, spin-polarised): 1.9 min on 16 vCPUs (AMD EPYC).", "PBEsol+U single point, 2 runs (38 atoms, 4 k-points, spin-polarised): 11 to 13 s each on 4 vCPUs (AMD EPYC).", "PBEsol+U search for the lowest filling of the orbitals (38 atoms, 4 k-points, spin-polarised, light settings): 2.4 min on 4 vCPUs (AMD EPYC).", "HSE06 single point (38 atoms, 3×3×3 k-mesh, spin-polarised): 3.9 min on 32 vCPUs (AMD EPYC).", "Together these used 306 vCPU-hours.", "These runs were for 6 cuts of its faces together."]}}